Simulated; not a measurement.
{"formula": "Au3ZnGa2", "space_group": "Pmmn", "property": "Bader charges", "method": {"name": "r²SCAN, with Bader's analysis of the density", "program": "our DFT code", "known_error": "In our tests on over 100 crystals, our DFT code's and VASP's mean charges of an element differed by 0.01 e in the median, and by about 0.3 e at most, in perchlorates, where our DFT code's match a calculation with all the electrons."}, "notes": ["Sites are numbered by element in the order of the structure's list, and are given only where an element's atoms differ by 0.05 e or more.", "A Bader charge is not an oxidation state: in a salt it's usually smaller, and in an alloy it also counts how the atoms share the space.", "Our own script averages the atoms' charges, and gives any maximum of the density on a bond between two like atoms of a non-metal or metalloid to those atoms.", "Electrons between the atoms, as in an electride, count as an atom's unless the density has a maximum there.", "The values leave out spin–orbit coupling."], "values": {"mean_charges_e": {"Au": -0.62, "Zn": 0.55, "Ga": 0.65}, "charges_of_unlike_sites_e": {"Au1": -0.65, "Au2": -0.6}, "mean_basin_volumes_Å3": {"Au": 20.9, "Zn": 12.2, "Ga": 13.3}}, "structure": {"origin_choice": 2, "cell": {"a": 3.597, "b": 10.701, "c": 5.271}, "sites": [["Au", "2a", 0.25, 0.25, 0.1573], ["Au", "4e", 0.25, 0.5836, 0.1647], ["Zn", "2a", 0.25, 0.25, 0.6515], ["Ga", "4e", 0.25, 0.5873, 0.6553]], "relaxed_in": "r²SCAN", "starting_structure": "a calculated one from the Alexandria database"}, "ground_state": {"method": "r²SCAN", "program": "our DFT code", "energy_above_hull_meV_per_atom": 20, "magnetic_order": "none"}, "run_times": {"this_property": ["Our DFT code, r²SCAN single point with Bader charges (12 atoms, 420 k-points): 50 s on 4 vCPUs (AMD EPYC)."]}}